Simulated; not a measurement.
{"formula": "Ca3Co2O7", "space_group": "Cc", "property": "magnetic ground state among collinear orders", "method": {"name": "r²SCAN+U (U = 2.3 eV on Co)", "program": "dft", "known_error": "On oxides and halides with a U in our tests, it told rightly whether a magnet has a net moment or is an antiferromagnet in 158 of 184, missed measured ordered moments by 0.3 μB on average, and gave an order to 10 of 11 that really have none. Its competing phases and elements may have used any of our builds. Put on one zero, their energies agreed within 0.13 meV per atom in nine of ten, but about one magnetic run in fifty ended in another state."}, "notes": ["The moments are spins alone, and a site's is that within a sphere whose radius is about 0.4 of its atom's shortest bond.", "A label such as Co1 counts that element's sites, in the structure's order.", "In our tests on oxides, the gap in r²SCAN with a U missed measured ones by 0.5 eV on average, and was about as often too wide as too narrow."], "caution": "Some of these results are doubtful; see the notes after them.", "structure": {"cell": {"a": 19.335, "b": 5.202, "c": 5.311, "beta": 89.87}, "sites": [["Ca", "4a", 0, 0.2483, 0], ["Ca", "4a", 0.127, 0.2534, 0.4961], ["Ca", "4a", 0.309, 0.2537, 0.5809], ["Co", "4a", 0.2142, 0.2494, 0.0355], ["Co", "4a", 0.4098, 0.2504, 0.034], ["O", "4a", 0.0092, 0.2093, 0.5355], ["O", "4a", 0.1175, 0.2941, 0.0374], ["O", "4a", 0.2012, 0.0376, 0.7432], ["O", "4a", 0.2278, 0.4597, 0.3319], ["O", "4a", 0.3094, 0.1836, 0.022], ["O", "4a", 0.3976, 0.4699, 0.3555], ["O", "4a", 0.4196, 0.0201, 0.7363]], "relaxed_in": "r²SCAN+U (U = 2.3 eV on Co)", "starting_structure": "a calculated one from the Materials Project"}, "values": {"magnetic_order": "antiferromagnetic", "kind_of_order_is_decided_in_this_method": true, "net_moment_μB_per_formula_unit": 0.0, "site_moments_μB": {"Co1": [1.07, -1.07], "Co2": [2.25, -2.25], "O1": [0.06, -0.06], "O3": [0.03, -0.03], "O4": [0.07, -0.07], "O6": [0.16, -0.16], "O7": [0.13, -0.13]}, "list_of_orders": [{"order": "spins opposed in none of the Co1–Co1 pairs at 3.72 Å, none of the Co2–Co2 pairs at 3.72 Å, none of the Co1–Co2 pairs at 3.77 Å, none of the Co1–Co1 pairs at 5.22 Å and 2/3 of the Co1–Co2 pairs at 6.45 Å", "energy_meV_per_magnetic_atom": -0.2}, {"order": "parallel spins", "energy_meV_per_magnetic_atom": 0}, {"order": "the ground state's order (spins opposed in half of the Co1–Co1 pairs at 3.72 Å, half of the Co2–Co2 pairs at 3.72 Å, none of the Co1–Co2 pairs at 3.77 Å, all of the Co1–Co1 pairs at 5.22 Å and 2/3 of the Co1–Co2 pairs at 6.45 Å)", "energy_meV_per_magnetic_atom": 3.7}, {"order": "spins opposed in all of the Co1–Co1 pairs at 3.72 Å, all of the Co2–Co2 pairs at 3.72 Å, all of the Co1–Co2 pairs at 3.77 Å, none of the Co1–Co1 pairs at 5.22 Å and 2/3 of the Co1–Co2 pairs at 6.45 Å", "energy_meV_per_magnetic_atom": 54}]}, "ground_state": {"method": "r²SCAN+U", "program": "dft", "energy_above_hull_meV_per_atom": 83}, "notes_on_the_results": {"notes": ["By their coarse meshes of k-points, the list's energies can be several meV off.", "Spins are opposed in half of the Co1–Co1 pairs at 3.72 Å and in half of the Co2–Co2 pairs at 3.72 Å. The pairs that O bridges at over 140° are Co–O–Co at 3.72 Å (153 to 161°), half opposed; and Co–O–Co at 3.78 Å (159°), all parallel.", "This is the lowest state found from 21 collinear starts. The list's distances and energies, per Co, are from rougher runs with fewer k-points, on the structure relaxed from parallel spins. With the two compared states relaxed and with the full k-points, this state lies 4.7 meV per Co below parallel spins. The order that is lowest in the list ends 4.6 meV per Co above this one. The list leaves out further states, from +4.2 up. In the list, the state at 0 is a metal.", "The electrons with a U may settle in several states, and this is the lowest that a search found in this cell."]}}